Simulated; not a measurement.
{"formula": "SiO2", "space_group": "C222_1", "property": "point defect", "of": {"defect": "interstitial O"}, "method": {"name": "r²SCAN supercell at one k-point, searched from several starting structures in PBEsol, corrected for its size, and set against HSE06's band edges", "program": "VASP 6.6.1, with our DFT code for the band edges and the permittivity, and pydefect 0.10.1 for the correction"}, "notes": ["Charges from +2 to −2 were calculated, in a supercell of 48 atoms whose images lie 9.6 Å apart. There, at one mean-value k-point, away from Γ, VASP relaxed 22 defect structures with PBEsol, and then, with r²SCAN, the best at each charge that the defect held. A relaxation stops, often at its first step in the second functional, once it is predicted to gain under 4 meV more in the first or 8 meV in the second, and that gain is counted. One that runs out of steps may have up to 50 meV left. The size correction (after Kumagai and Oba) uses a static permittivity of 3.8 to 3.9 by axis.", "Each charge's spin was chosen at a k-point that splits degenerate levels, and in PBEsol unless another came close there, so a higher one may be the true one. Only its likeliest places were calculated, so a lower one may have been missed. Only the nearest neighbours are listed, so longer bonds may be left out.", "The remaining notes are on the crystal's structure and ground state.", "The gap in r²SCAN is typically 20 to 30% too narrow, by our tests."], "caution": "Some of these results are doubtful; see the notes after them.", "structure": {"cell": {"a": 4.933, "b": 8.82, "c": 8.209}, "sites": [["Si", "8c", 0.0906, 0.1639, 0.4372], ["O", "4a", 0.809, 0, 0], ["O", "4b", 0, 0.1542, 0.25], ["O", "8c", 0.161, 0.2181, 0.9515]], "relaxed_in": "r²SCAN", "starting_structure": "a calculated one from the Materials Project"}, "values": {"stable_charges": null, "transition_levels": null, "formation_energy_with_fermi_level_at_valence_band_top_eV": null, "formation_energy_with_fermi_level_in_mid_gap_eV": null}, "ground_state": {"method": "r²SCAN", "program": "our DFT code", "energy_above_hull_meV_per_atom": 9, "magnetic_order": "none"}, "notes_on_the_results": {"notes": ["The band edges are HSE06's, by our DFT code, 7.5 eV apart. Aligned by the mean electrostatic potential, HSE06's valence-band top lies 0.88 eV below r²SCAN's, and its conduction-band bottom 0.27 eV above r²SCAN's, whose gap is 6.34 eV with the supercell's settings. Unless it is said below, a deep level stays put while those edges move, so its depth changes by that edge's shift.", "The defect's levels aren't settled, since at a charge of 0 and −2 the whole cell rearranged. Started from the same rearrangement, the perfect supercell gains nothing that matters in PBEsol, so the rearrangement is the defect's own, and reaches too far for this cell.", "The study goes on without counting those runs of the defect, so none of the numbers below is settled. As the Fermi level rises through the gap, the defect's charge goes from +1 to 0, then −1, then −2. (+1/0) lies 0.98 eV above the valence-band top and 6.51 eV below the conduction-band bottom. (0/−1) lies 3.61 eV above the valence-band top and 3.88 eV below the conduction-band bottom. (−1/−2) lies 4.86 eV above the valence-band top and 2.63 eV below the conduction-band bottom.", "At a charge of −2, it has 2 Si at 1.72 Å, and one O atom has moved 1.0 Å away from it. At a charge of −1, with one unpaired electron and 96% of the atoms' spin on two O, it has 2 Si at 1.78 to 1.81 Å and 1 O at 1.99 Å, and one O atom has moved 0.9 Å away from it. At a charge of 0, it has 1 O at 1.51 Å and 1 Si at 1.66 Å, and 2 O atoms have moved 0.7 to 0.8 Å away from it. At a charge of +1, with one unpaired electron and 86% of the atoms' spin on two O, it has 1 O at 1.33 Å.", "Formation energy, not settled: 3.34 eV with the Fermi level in mid-gap (2.49 eV at the valence-band top and −3.04 eV at the conduction-band bottom), under the conditions of growth that favour the defect most, with a chemical potential, counted from the element at 0 K, of −1.10 eV for O, in equilibrium with O₂ gas at 1000 K and 1 bar. Under the conditions that favour it least, it costs 3.42 eV more. Where the energy is below zero, the defect would form until it had moved the Fermi level.", "At a charge of 0 the defect can capture an electron from the conduction-band bottom, which frees 3.88 eV. Its luminescence isn't settled, since its levels aren't, so these numbers are only for information. The atoms then rearrange, by 9.5 amu^½ Å in mass-weighted distance, and give 4.54 eV to phonons, which is more than that, so it gives off no light. Of that relaxation, 0.38 eV is the correction for the cell's size, mostly for the ions' polarisation beyond it. The motion and its forces are only those within the cell. An atom moves by 1.5 Å or more, so that distance is too long if a like site lies nearer. By the forces that set off that motion, the phonons' mean energy is 63 meV, and so the Huang–Rhys factor is 72. The two states' parabolas cross 0.02 eV up, which is the classical barrier to capture without light. Any error in HSE06's gap passes into these energies.", "At a charge of +2, 0 and −2 at least one starting structure didn't settle, or rearranged the whole cell, and is left out.", "These further numbers aren't settled. States at a charge of 0 and −2 aren't counted, since the whole cell rearranged. If they are counted, then by r²SCAN's own states, at +2, +1, 0, −1 and −2, (+1/0) lies 0.58 eV above the valence-band top, (0/−1) lies 3.47 eV below the conduction-band bottom and (−1/−2) lies 3.18 eV below the conduction-band bottom. The formation energy in mid-gap is then 3.07 eV, under the conditions of growth that favour the defect most.", "The remaining notes are on the crystal's structure and ground state.", "The crystal's relaxation began in space group P2_1 with 12 atoms in the primitive cell, and ended within 0.03 Å of the higher symmetry of space group C222_1.", "The crystal lies 9 meV per atom above another structure of this formula, a measured one (COD 9005017) in space group P3_221."], "on_the_method": {"known_error": "This sort of defect wasn't checked systematically, but donors' levels deeper than 0.1 eV were 0.4 eV from measured ones on average, and anion vacancies' 0.6 eV; formation energies were 0.5 eV off for Schottky and Frenkel pairs, nearly all in halides, and a like calculation of neutral oxygen vacancies was 0.8 eV off."}}, "run_times": {"this_property": ["Our DFT code, r²SCAN single point, 2 runs (12 atoms): 14 s (48 k-points) and 34 s (256 k-points) on 4 vCPUs (AMD EPYC).", "Our DFT code, HSE06 single point with band energies (12 atoms, 32 k-points, bands at 1 k-point): 30 s on 16 vCPUs (AMD EPYC).", "Our DFT code, r²SCAN single point with band energies (12 atoms, 108 k-points, bands at 4 k-points): 21 s on 4 vCPUs (AMD EPYC).", "Our DFT code, r²SCAN DFPT Γ-point phonons, permittivity and Born charges with their ground state (12 atoms, 48 k-points, further k-points of its own for the field's response): 19 s on 16 vCPUs (AMD EPYC).", "pydefect, finite-size charge corrections, 21 runs: 2 to 3 s each on 4 vCPUs (AMD EPYC), summing to 43 s.", "Its runs, timed or not, include those on the perfect crystal, and any on an element, but not those behind its hull of competing phases."]}}